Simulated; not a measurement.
{"material": "amorphous AlTaO₄ on monolayer WS₂", "family": "amorphous insulators on monolayer channels", "design": {"channel": "WS2", "host": "Ta", "guest": "Al", "share": 0.5, "nitrogen": 0}, "what": "one cell of amorphous AlTaO₄", "formula": "Al18Ta18O72", "method": "Quenched from the melt with the learned potential PET-MAD, which also gave the vibrations, and relaxed with its cell in r²SCAN (our DFT code). The gap with vibrations is from one snapshot, so its difference from the gap at rest is noisy. A gap is at Γ. It passes over one filled level for every 20 anions, and up to as many empty ones that are spread over fewer than ten atoms. The optical permittivity is from r²SCAN in VASP.", "check_against_measurements": {"summary": "This method failed its check, against 20 barriers for holes by photoemission on MoS₂ and WS₂ of one or more layers. A change of insulator was 1.31 eV off (root mean square), where 0.5 was allowed and predicting no change gives 1.28. The values were 1.0 eV off, and the worst, one each of TiO₂ and ZnO, 2.5 eV. Three changes of channel on silica were 0.95 eV off, against 0.57. Six conduction edges by internal photoemission were from 0.4 eV too low to 1.4 eV too high. These figures are from before hydrogen was tethered to the anions in the melt. The channel's gap, which the barrier for electrons subtracts, is unchecked, as are the density, the permittivity and the bonds.", "properties": {}}, "caveats": ["By our own rule, a cell is partly crystallised if its cations' strongest Bragg peak is over half a perfect crystal's. Glassy ones have 0.15 to 0.4 of it, and some lie between.", "The hybrid's gaps of these glasses can miss those of real films by about 2 eV either way. Silica's is 9.9 eV against a measured 8.9 (Afanas'ev and Stesmans, 2000)."], "quench_ps": 14.4, "partly_crystallised": false, "density_g_cm3": 5.226, "optical_permittivity_zz": 3.101, "gap_ev": {"r2scan": 4.295, "hse06": 5.447, "dielectric_dependent_pbe0": 6.933, "dielectric_dependent_pbe0_with_vibrations": 6.349}, "cations": {"Al": {"anions_around": 4.444, "median_bond_angstrom": 1.798}, "Ta": {"anions_around": 5.167, "median_bond_angstrom": 1.933}}, "largest_force_left_ev_angstrom": 0.044, "structure_from_learned_potential": {"lattice_angstrom": [[11.586, 0.0, 0.0], [0.0, 11.586, 0.0], [0.0, 0.0, 11.586]], "sites_fractional": [["O", 0.9453, 0.9155, 0.2274], ["O", 0.6044, 0.3097, 0.3195], ["O", 0.2028, 0.8766, 0.2662], ["O", 0.1203, 0.319, 0.0018], ["O", 0.0756, 0.1131, 0.3006], ["O", 0.4353, 0.4558, 0.814], ["Ta", 0.2862, 0.3341, 0.3846], ["Ta", 0.1477, 0.2269, 0.1252], ["Ta", 0.2748, 0.617, 0.5311], ["O", 0.1117, 0.0654, 0.0826], ["Ta", 0.1007, 0.6347, 0.7733], ["O", 0.5982, 0.8389, 0.9622], ["O", 0.3066, 0.1981, 0.1076], ["Ta", 0.8109, 0.5421, 0.5122], ["Ta", 0.9403, 0.3182, 0.6472], ["O", 0.6265, 0.1638, 0.5037], ["Al", 0.6971, 0.6315, 0.2526], ["O", 0.2944, 0.2745, 0.7121], ["O", 0.9944, 0.7364, 0.7008], ["O", 0.0456, 0.1758, 0.6398], ["Al", 0.6531, 0.2878, 0.5932], ["Al", 0.051, 0.4886, 0.4249], ["Al", 0.6, 0.8757, 0.2815], ["O", 0.0508, 0.5429, 0.8922], ["O", 0.7965, 0.2497, 0.6455], ["O", 0.1956, 0.3214, 0.2574], ["Al", 0.4319, 0.5811, 0.2974], ["O", 0.3495, 0.8459, 0.0502], ["O", 0.9059, 0.1224, 0.4667], ["O", 0.3921, 0.8734, 0.7882], ["Al", 0.5657, 0.427, 0.4122], ["O", 0.7256, 0.8139, 0.7515], ["O", 0.3951, 0.1995, 0.3578], ["O", 0.2035, 0.4854, 0.4318], ["Ta", 0.7803, 0.9599, 0.7902], ["O", 0.797, 0.6616, 0.9608], ["Al", 0.843, 0.817, 0.2915], ["O", 0.9869, 0.3387, 0.7995], ["O", 0.4562, 0.0522, 0.9714], ["Al", 0.3809, 0.7185, 0.7775], ["O", 0.8158, 0.9099, 0.9499], ["O", 0.154, 0.7307, 0.4826], ["O", 0.9965, 0.3638, 0.4931], ["Ta", 0.8864, 0.4348, 0.2125], ["Ta", 0.6464, 0.2258, 0.8895], ["Al", 0.9369, 0.0488, 0.6031], ["Al", 0.332, 0.8268, 0.334], ["O", 0.3916, 0.5912, 0.1589], ["O", 0.7217, 0.15, 0.0125], ["O", 0.9242, 0.0158, 0.7565], ["Ta", 0.0131, 0.7811, 0.5381], ["O", 0.6923, 0.419, 0.5095], ["Al", 0.669, 0.6822, 0.7127], ["Ta", 0.3704, 0.9233, 0.6139], ["O", 0.6139, 0.7, 0.1313], ["O", 0.9058, 0.8033, 0.4244], ["O", 0.5175, 0.6648, 0.7232], ["O", 0.6116, 0.9988, 0.3773], ["O", 0.7398, 0.3578, 0.8955], ["O", 0.1557, 0.5573, 0.6463], ["O", 0.8714, 0.4716, 0.6477], ["O", 0.9017, 0.4363, 0.0345], ["Ta", 0.5493, 0.1661, 0.3473], ["Al", 0.1999, 0.1782, 0.6334], ["O", 0.796, 0.1155, 0.2464], ["O", 0.0166, 0.4991, 0.2746], ["O", 0.4125, 0.44, 0.3592], ["O", 0.9838, 0.2804, 0.1869], ["O", 0.5526, 0.1243, 0.1809], ["O", 0.2773, 0.048, 0.6478], ["O", 0.8067, 0.5511, 0.3407], ["Al", 0.4889, 0.6395, 0.0622], ["Ta", 0.743, 0.5071, 0.9723], ["O", 0.4599, 0.8413, 0.2655], ["O", 0.829, 0.7296, 0.1693], ["O", 0.2249, 0.2493, 0.5013], ["O", 0.3328, 0.9082, 0.4618], ["O", 0.2333, 0.7013, 0.8226], ["O", 0.5717, 0.283, 0.7297], ["O", 0.4418, 0.6747, 0.9194], ["Ta", 0.913, 0.1887, 0.3236], ["O", 0.6903, 0.9253, 0.1599], ["O", 0.5795, 0.5646, 0.3362], ["Al", 0.6986, 0.0752, 0.1374], ["O", 0.7793, 0.99, 0.604], ["Ta", 0.74, 0.7954, 0.0408], ["O", 0.6707, 0.0801, 0.8053], ["O", 0.6831, 0.5606, 0.8091], ["O", 0.3702, 0.5054, 0.5983], ["O", 0.9712, 0.5995, 0.4931], ["O", 0.5245, 0.9619, 0.5996], ["Ta", 0.4216, 0.3655, 0.6851], ["Al", 0.4471, 0.1675, 0.0658], ["Ta", 0.0895, 0.9762, 0.2171], ["Al", 0.0138, 0.402, 0.9323], ["O", 0.7275, 0.6584, 0.5748], ["Al", 0.532, 0.5653, 0.8479], ["O", 0.3331, 0.7457, 0.625], ["O", 0.0345, 0.9365, 0.5629], ["O", 0.3491, 0.6747, 0.3887], ["O", 0.5021, 0.3434, 0.5364], ["O", 0.6995, 0.775, 0.3338], ["O", 0.7421, 0.5073, 0.1462], ["Al", 0.6506, 0.0133, 0.5299], ["O", 0.5193, 0.2659, 0.9757], ["Ta", 0.4461, 0.8959, 0.9462], ["O", 0.8331, 0.3314, 0.3282], ["O", 0.5789, 0.5232, 0.9945]]}, "structure_after_r2scan": {"lattice_angstrom": [[11.412, 0.296, -0.061], [0.296, 11.689, 0.391], [-0.061, 0.391, 11.68]], "sites_fractional": [["O", 0.9467, 0.9104, 0.1834], ["O", 0.6063, 0.3103, 0.3172], ["O", 0.2068, 0.8689, 0.2543], ["O", 0.1319, 0.3385, 0.0032], ["O", 0.059, 0.0755, 0.3158], ["O", 0.4366, 0.4463, 0.8145], ["Ta", 0.2877, 0.3431, 0.3905], ["Ta", 0.1612, 0.2431, 0.1286], ["Ta", 0.2725, 0.6234, 0.5356], ["O", 0.1264, 0.0887, 0.0932], ["Ta", 0.0903, 0.6467, 0.7705], ["O", 0.5992, 0.8715, 0.957], ["O", 0.3236, 0.2179, 0.1174], ["Ta", 0.8018, 0.5416, 0.5144], ["Ta", 0.9405, 0.3183, 0.6563], ["O", 0.6315, 0.1581, 0.5023], ["Al", 0.6969, 0.6274, 0.2485], ["O", 0.3, 0.2705, 0.7109], ["O", 0.978, 0.7427, 0.6856], ["O", 0.0495, 0.1748, 0.6488], ["Al", 0.6556, 0.2788, 0.5911], ["Al", 0.0455, 0.5028, 0.4296], ["Al", 0.6032, 0.8744, 0.2912], ["O", 0.0316, 0.5488, 0.8817], ["O", 0.7998, 0.2441, 0.6585], ["O", 0.2017, 0.3291, 0.2624], ["Al", 0.4278, 0.5874, 0.3003], ["O", 0.3753, 0.8336, 0.0442], ["O", 0.9048, 0.1364, 0.4799], ["O", 0.39, 0.8744, 0.7859], ["Al", 0.5676, 0.4234, 0.4088], ["O", 0.7142, 0.8054, 0.7499], ["O", 0.403, 0.2064, 0.3642], ["O", 0.2015, 0.4948, 0.44], ["Ta", 0.7825, 0.9441, 0.7844], ["O", 0.7856, 0.653, 0.9575], ["Al", 0.8345, 0.8288, 0.263], ["O", 0.9936, 0.3374, 0.8044], ["O", 0.4206, 0.0644, 0.9727], ["Al", 0.3723, 0.7211, 0.7864], ["O", 0.8246, 0.8863, 0.9414], ["O", 0.1439, 0.7351, 0.4742], ["O", 0.9918, 0.3826, 0.5082], ["Ta", 0.8916, 0.4357, 0.2181], ["Ta", 0.6688, 0.2157, 0.8844], ["Al", 0.9434, 0.0502, 0.6108], ["Al", 0.3352, 0.8297, 0.3343], ["O", 0.3756, 0.6155, 0.1674], ["O", 0.7414, 0.129, 0.0106], ["O", 0.9273, 0.005, 0.7589], ["Ta", 0.9994, 0.7923, 0.5212], ["O", 0.695, 0.4114, 0.5071], ["Al", 0.6582, 0.677, 0.7141], ["Ta", 0.3687, 0.9205, 0.6057], ["O", 0.6048, 0.7029, 0.1181], ["O", 0.9052, 0.8379, 0.3954], ["O", 0.5066, 0.6611, 0.7314], ["O", 0.6149, 0.9923, 0.3819], ["O", 0.7555, 0.3458, 0.8976], ["O", 0.1567, 0.5683, 0.6541], ["O", 0.8582, 0.4708, 0.6547], ["O", 0.905, 0.4278, 0.0399], ["Ta", 0.5574, 0.1667, 0.3428], ["Al", 0.2046, 0.1814, 0.636], ["O", 0.7903, 0.1122, 0.2584], ["O", 0.0193, 0.5003, 0.2795], ["O", 0.4123, 0.4453, 0.3586], ["O", 0.9978, 0.2743, 0.2008], ["O", 0.5605, 0.1229, 0.1775], ["O", 0.2779, 0.0465, 0.6419], ["O", 0.8072, 0.5409, 0.3426], ["Al", 0.4516, 0.6942, 0.0711], ["Ta", 0.7404, 0.4933, 0.9719], ["O", 0.4629, 0.8473, 0.2638], ["O", 0.8309, 0.7205, 0.1637], ["O", 0.2206, 0.253, 0.5016], ["O", 0.3323, 0.9127, 0.4538], ["O", 0.2203, 0.7111, 0.8255], ["O", 0.5803, 0.2769, 0.7293], ["O", 0.4377, 0.6634, 0.925], ["Ta", 0.9134, 0.1784, 0.328], ["O", 0.7072, 0.9188, 0.1745], ["O", 0.579, 0.5631, 0.3319], ["Al", 0.7095, 0.0683, 0.1424], ["O", 0.7851, 0.9793, 0.6042], ["Ta", 0.7396, 0.7801, 0.0334], ["O", 0.6755, 0.0689, 0.806], ["O", 0.6796, 0.5534, 0.8144], ["O", 0.3742, 0.5067, 0.5988], ["O", 0.9562, 0.6133, 0.4912], ["O", 0.5252, 0.9538, 0.5981], ["Ta", 0.4263, 0.3622, 0.6886], ["Al", 0.4549, 0.1713, 0.0623], ["Ta", 0.0874, 0.9723, 0.2059], ["Al", 0.0112, 0.4072, 0.9299], ["O", 0.7065, 0.6525, 0.5735], ["Al", 0.5252, 0.5529, 0.8614], ["O", 0.3229, 0.7501, 0.6272], ["O", 0.0343, 0.9367, 0.5592], ["O", 0.354, 0.6804, 0.3964], ["O", 0.5023, 0.3414, 0.5376], ["O", 0.703, 0.7604, 0.3283], ["O", 0.7473, 0.5107, 0.148], ["Al", 0.6524, 0.0057, 0.5309], ["O", 0.5365, 0.2513, 0.9636], ["Ta", 0.4454, 0.9174, 0.933], ["O", 0.8366, 0.3258, 0.3269], ["O", 0.5839, 0.4886, 0.9991]]}, "run_times": ["r²SCAN and HSE06 on the channel in our DFT code, 2 runs (3 to 12 atoms): 22 to 28 s each on 16 vCPUs (AMD EPYC, Intel Xeon).", "melt, quench and vibrations of the glass with PET-MAD, 6 runs (108 atoms): 1,697 to 1,790 s each on 4 vCPUs (AMD EPYC).", "r²SCAN relaxation of the glass in our DFT code, 6 runs (108 atoms): 125 to 575 s each on 16 vCPUs (AMD EPYC).", "levels of the glass in our DFT code, once with HSE06 and twice with dielectric-dependent PBE0, 6 runs (108 atoms): 189 to 618 s each on 16 vCPUs (AMD EPYC, Intel Xeon).", "melt and quench of the film with PET-MAD, 16 runs (132 atoms): 754 to 1,590 s each on 4 vCPUs (Intel Xeon).", "relaxation of the sheet on the film with PET-MAD and D3, 16 runs (168 atoms): 321 to 772 s each on 4 vCPUs (AMD EPYC).", "r²SCAN+rVV10 relaxation of the stack in our DFT code, 16 runs (168 atoms): 78 to 304 s each on 16 vCPUs (AMD EPYC, Intel Xeon)."]}